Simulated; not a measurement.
{"series": "the passivants of one bond (at C153–C169, one of the stack's own C–C bonds) in a stack of SiO₂ on the polar faces of 4H-SiC (model 4), by the passivant", "what_changes": "the passivant", "about": "These values are gathered from the members' own records, and the series may have further members that aren't given here. A pair of members is compared in the methods that have both. The methods disagree on it if two put it in opposite orders, each by more than any stated margin, and it's otherwise too close to tell if one is within that margin. Signs are counted likewise. A percentage is null where the mean size is within the margin. Agreement between methods doesn't show that they're right.", "quantities": [{"quantity": "the binding energy against the free atoms or radicals, in eV, with the Fermi level at mid-gap in 4H-SiC", "methods_and_checks": ["Plane-wave PAW DFT, with waves that fade out about a cutoff of 510 eV and end at 561, the one k-point (¼, ¼, ¼) and 0.01 eV of Gaussian smearing. The meta-GGA r²SCAN and the screened hybrid HSE06 each relaxed all the atoms, at a fixed lattice. The learned potential PET-MAD proposed the forms. Each defect is in its lowest held charge, and a group such as OH is whole unless a note says otherwise. A layer's band edges are calculated apart, in the same functional on a k-mesh, and lined up by the potential at its inner atoms. They are the bulk material's, and lack a thin layer's confinement, though a monolayer's are those of the lone sheet. A crystal's have r²SCAN's shift from spin–orbit coupling, which nothing else has, and a glass's lie in the tails of its bands. Against 10 measured activation energies of H₂'s reaction with dangling bonds and of the H's loss, with zero-point terms, HSE06 was 0.35 eV off on average (16% of their size). That missed our marks, but beat predicting no change between like cases. The others' mean misses were: HISS 0.36 eV (17%), r²SCAN 0.39 eV (18%). At the Si and Ge of a channel, its barriers counted from H₂ in the gas were on average 0.33 eV too low (21%), and its energies to free an H atom 0.48 eV too high (18%). Some of the measured barriers count from H₂ dissolved in the oxide, which could move that first error by 0.1 eV (6%) either way. Those are all in Si, SiGe, SiC or SiO₂, and no other material's, passivant's or step's energy was checked. r²SCAN's anharmonic X–H stretches were on average 2.6% from 12 measured ones, some of them on free surfaces. That failed our check, as it did no better between like cases than predicting no change. Against 10 measured levels of dangling bonds at Si and SiC under SiO₂, HSE06 was 0.58 eV off on average (28% of the gap). That failed our check, as it did no better between like cases than predicting no change. On Si its +1/0 levels were on average 0.31 eV too low (28%), and its 0/−1 levels 0.13 eV too high (12%). On SiC those of a C adatom over a second-layer C, which may not be the measured centre, were 2.01 eV too high (62%). On the hollow site, which was tried afterwards, its +1/0 level was 0.43 eV too low (13%), and its 0/−1 level 0.92 eV too high (28%). Against 46 measured levels of main-group defects in bulk crystals, placed in the middle of such stacks' channels, HSE06 gave a value for 43, and was 0.13 eV off on average (7% of the gap). That missed our marks, but beat predicting no change between like cases. Against 24 measured levels of transition metals placed likewise, HSE06 was 0.18 eV off on average (13% of the gap). That passed our check. Against 9 measured levels in insulators, which are less surely assigned, HSE06 gave a value for 7, and was 0.54 eV off on average (8% of the insulator's calculated gap), mostly too low. That missed our marks, but beat predicting no change between like cases. Against 36 measured valence offsets at insulators, HSE06 was 0.73 eV off on average (36% of their size), mostly too low. That missed our marks, but beat predicting no change between like cases. HSE06's isotropic hyperfine couplings were a median of 22% from 9 measured ones. That missed our marks, but beat predicting no change between like cases. For SiO₂ on the polar faces of 4H-SiC (model 4), the HSE06 barrier for holes from 4H-SiC into amorphous SiO₂, at its (0001) face, is 0.30 eV (11%) under the median of 4 laboratories' measurements, which span 1.1 eV. For SiO₂ on the polar faces of 4H-SiC (model 4), the HSE06 barrier for electrons from the valence edge of 4H-SiC into amorphous SiO₂, at its (0001) face, is 1.05 eV (18%) under one laboratory's measurement."], "members": [{"member": "2 H", "note": "In HSE06's charge +2 the passivant has left the defect's own atoms, and bonds to O233 and O264.", "HSE06": 4.63, "HISS": 4.85, "r²SCAN": 4.75}, {"member": "F", "note": "At mid-gap HSE06 has the charge 0 when bare, and −1 with the passivant. In HSE06's charge +1 the passivant has left the defect's own atoms, and bonds to H183. In HSE06's charge 0 the passivant has left the defect's own atoms, and bonds to H183. In HSE06's charge −1 the passivant has left the defect's own atoms, and bonds to Si190. In HSE06's charge +1 and 0 the named bond is still whole, and another has broken. With the passivant: In HSE06's charge +1 and 0 one of the stack's own H atoms has left its bond (C169–H183), which makes another defect. Its energy and levels include that reaction.", "HSE06": 2.32, "HISS": 2.21, "r²SCAN": 2.81}, {"member": "H", "note": "At mid-gap HSE06 has the charge 0 when bare, and +1 with the passivant. In HSE06's charge +1 the passivant has left the defect's own atoms, and bonds to O233.", "HSE06": 1.55, "HISS": 1.58, "r²SCAN": 1.61}], "agreement": {"margin": 0.05, "all methods": {"on_each_member's_sign": {"agree": 3, "disagree": 0}, "on_each_pair's_order": {"agree": 3, "disagree": 0}}, "HISS against HSE06": {"on_each_member's_sign": {"agree": 3, "disagree": 0}, "on_each_pair's_order": {"agree": 3, "disagree": 0}, "mean_difference": 0.0467, "mean_absolute_difference_as_percent_of_the_mean_size": 4.2, "mean_absolute_difference_in_changes_between_members_as_percent_of_their_mean_size": 10.7}, "r²SCAN against HSE06": {"on_each_member's_sign": {"agree": 3, "disagree": 0}, "on_each_pair's_order": {"agree": 3, "disagree": 0}, "mean_difference": 0.223, "mean_absolute_difference_as_percent_of_the_mean_size": 7.9, "mean_absolute_difference_in_changes_between_members_as_percent_of_their_mean_size": 14.0}}}, {"quantity": "the energy that passivation takes up, in eV, with atoms exchanged with their elements and the Fermi level at mid-gap in 4H-SiC", "methods_and_checks": ["Plane-wave PAW DFT, with waves that fade out about a cutoff of 510 eV and end at 561, the one k-point (¼, ¼, ¼) and 0.01 eV of Gaussian smearing. The meta-GGA r²SCAN and the screened hybrid HSE06 each relaxed all the atoms, at a fixed lattice. The learned potential PET-MAD proposed the forms. Each defect is in its lowest held charge, and a group such as OH is whole unless a note says otherwise. A layer's band edges are calculated apart, in the same functional on a k-mesh, and lined up by the potential at its inner atoms. They are the bulk material's, and lack a thin layer's confinement, though a monolayer's are those of the lone sheet. A crystal's have r²SCAN's shift from spin–orbit coupling, which nothing else has, and a glass's lie in the tails of its bands. Against 10 measured activation energies of H₂'s reaction with dangling bonds and of the H's loss, with zero-point terms, HSE06 was 0.35 eV off on average (16% of their size). That missed our marks, but beat predicting no change between like cases. The others' mean misses were: HISS 0.36 eV (17%), r²SCAN 0.39 eV (18%). At the Si and Ge of a channel, its barriers counted from H₂ in the gas were on average 0.33 eV too low (21%), and its energies to free an H atom 0.48 eV too high (18%). Some of the measured barriers count from H₂ dissolved in the oxide, which could move that first error by 0.1 eV (6%) either way. Those are all in Si, SiGe, SiC or SiO₂, and no other material's, passivant's or step's energy was checked. r²SCAN's anharmonic X–H stretches were on average 2.6% from 12 measured ones, some of them on free surfaces. That failed our check, as it did no better between like cases than predicting no change. Against 10 measured levels of dangling bonds at Si and SiC under SiO₂, HSE06 was 0.58 eV off on average (28% of the gap). That failed our check, as it did no better between like cases than predicting no change. On Si its +1/0 levels were on average 0.31 eV too low (28%), and its 0/−1 levels 0.13 eV too high (12%). On SiC those of a C adatom over a second-layer C, which may not be the measured centre, were 2.01 eV too high (62%). On the hollow site, which was tried afterwards, its +1/0 level was 0.43 eV too low (13%), and its 0/−1 level 0.92 eV too high (28%). Against 46 measured levels of main-group defects in bulk crystals, placed in the middle of such stacks' channels, HSE06 gave a value for 43, and was 0.13 eV off on average (7% of the gap). That missed our marks, but beat predicting no change between like cases. Against 24 measured levels of transition metals placed likewise, HSE06 was 0.18 eV off on average (13% of the gap). That passed our check. Against 9 measured levels in insulators, which are less surely assigned, HSE06 gave a value for 7, and was 0.54 eV off on average (8% of the insulator's calculated gap), mostly too low. That missed our marks, but beat predicting no change between like cases. Against 36 measured valence offsets at insulators, HSE06 was 0.73 eV off on average (36% of their size), mostly too low. That missed our marks, but beat predicting no change between like cases. HSE06's isotropic hyperfine couplings were a median of 22% from 9 measured ones. That missed our marks, but beat predicting no change between like cases. For SiO₂ on the polar faces of 4H-SiC (model 4), the HSE06 barrier for holes from 4H-SiC into amorphous SiO₂, at its (0001) face, is 0.30 eV (11%) under the median of 4 laboratories' measurements, which span 1.1 eV. For SiO₂ on the polar faces of 4H-SiC (model 4), the HSE06 barrier for electrons from the valence edge of 4H-SiC into amorphous SiO₂, at its (0001) face, is 1.05 eV (18%) under one laboratory's measurement."], "members": [{"member": "2 H", "note": "In HSE06's charge +2 the passivant has left the defect's own atoms, and bonds to O233 and O264.", "HSE06": -0.1, "HISS": -0.32, "r²SCAN": -0.08}, {"member": "F", "note": "At mid-gap HSE06 has the charge 0 when bare, and −1 with the passivant. In HSE06's charge +1 the passivant has left the defect's own atoms, and bonds to H183. In HSE06's charge 0 the passivant has left the defect's own atoms, and bonds to H183. In HSE06's charge −1 the passivant has left the defect's own atoms, and bonds to Si190. In HSE06's charge +1 and 0 the named bond is still whole, and another has broken. With the passivant: In HSE06's charge +1 and 0 one of the stack's own H atoms has left its bond (C169–H183), which makes another defect. Its energy and levels include that reaction.", "HSE06": -1.54, "HISS": -1.56, "r²SCAN": -1.96}, {"member": "H", "note": "At mid-gap HSE06 has the charge 0 when bare, and +1 with the passivant. In HSE06's charge +1 the passivant has left the defect's own atoms, and bonds to O233.", "HSE06": 0.72, "HISS": 0.68, "r²SCAN": 0.72}], "agreement": {"margin": 0.05, "all methods": {"on_each_member's_sign": {"agree": 3, "disagree": 0}, "on_each_pair's_order": {"agree": 3, "disagree": 0}}, "HISS against HSE06": {"on_each_member's_sign": {"agree": 3, "disagree": 0}, "on_each_pair's_order": {"agree": 3, "disagree": 0}, "mean_difference": -0.0933, "mean_absolute_difference_as_percent_of_the_mean_size": 11.9, "mean_absolute_difference_in_changes_between_members_as_percent_of_their_mean_size": 8.8}, "r²SCAN against HSE06": {"on_each_member's_sign": {"agree": 3, "disagree": 0}, "on_each_pair's_order": {"agree": 3, "disagree": 0}, "mean_difference": -0.133, "mean_absolute_difference_as_percent_of_the_mean_size": 18.6, "mean_absolute_difference_in_changes_between_members_as_percent_of_their_mean_size": 19.5}}}, {"quantity": "the level +1/0 with the passivant, in eV over the valence edge of 4H-SiC", "methods_and_checks": ["Plane-wave PAW DFT, with waves that fade out about a cutoff of 510 eV and end at 561, the one k-point (¼, ¼, ¼) and 0.01 eV of Gaussian smearing. The meta-GGA r²SCAN and the screened hybrid HSE06 each relaxed all the atoms, at a fixed lattice. The learned potential PET-MAD proposed the forms. Each defect is in its lowest held charge, and a group such as OH is whole unless a note says otherwise. A layer's band edges are calculated apart, in the same functional on a k-mesh, and lined up by the potential at its inner atoms. They are the bulk material's, and lack a thin layer's confinement, though a monolayer's are those of the lone sheet. A crystal's have r²SCAN's shift from spin–orbit coupling, which nothing else has, and a glass's lie in the tails of its bands. Against 10 measured activation energies of H₂'s reaction with dangling bonds and of the H's loss, with zero-point terms, HSE06 was 0.35 eV off on average (16% of their size). That missed our marks, but beat predicting no change between like cases. The others' mean misses were: HISS 0.36 eV (17%), r²SCAN 0.39 eV (18%). At the Si and Ge of a channel, its barriers counted from H₂ in the gas were on average 0.33 eV too low (21%), and its energies to free an H atom 0.48 eV too high (18%). Some of the measured barriers count from H₂ dissolved in the oxide, which could move that first error by 0.1 eV (6%) either way. Those are all in Si, SiGe, SiC or SiO₂, and no other material's, passivant's or step's energy was checked. r²SCAN's anharmonic X–H stretches were on average 2.6% from 12 measured ones, some of them on free surfaces. That failed our check, as it did no better between like cases than predicting no change. Against 10 measured levels of dangling bonds at Si and SiC under SiO₂, HSE06 was 0.58 eV off on average (28% of the gap). That failed our check, as it did no better between like cases than predicting no change. On Si its +1/0 levels were on average 0.31 eV too low (28%), and its 0/−1 levels 0.13 eV too high (12%). On SiC those of a C adatom over a second-layer C, which may not be the measured centre, were 2.01 eV too high (62%). On the hollow site, which was tried afterwards, its +1/0 level was 0.43 eV too low (13%), and its 0/−1 level 0.92 eV too high (28%). Against 46 measured levels of main-group defects in bulk crystals, placed in the middle of such stacks' channels, HSE06 gave a value for 43, and was 0.13 eV off on average (7% of the gap). That missed our marks, but beat predicting no change between like cases. Against 24 measured levels of transition metals placed likewise, HSE06 was 0.18 eV off on average (13% of the gap). That passed our check. Against 9 measured levels in insulators, which are less surely assigned, HSE06 gave a value for 7, and was 0.54 eV off on average (8% of the insulator's calculated gap), mostly too low. That missed our marks, but beat predicting no change between like cases. Against 36 measured valence offsets at insulators, HSE06 was 0.73 eV off on average (36% of their size), mostly too low. That missed our marks, but beat predicting no change between like cases. HSE06's isotropic hyperfine couplings were a median of 22% from 9 measured ones. That missed our marks, but beat predicting no change between like cases. For SiO₂ on the polar faces of 4H-SiC (model 4), the HSE06 barrier for holes from 4H-SiC into amorphous SiO₂, at its (0001) face, is 0.30 eV (11%) under the median of 4 laboratories' measurements, which span 1.1 eV. For SiO₂ on the polar faces of 4H-SiC (model 4), the HSE06 barrier for electrons from the valence edge of 4H-SiC into amorphous SiO₂, at its (0001) face, is 1.05 eV (18%) under one laboratory's measurement."], "members": [{"member": "2 H", "note": "In HSE06 these two charges are never the lowest together. In HSE06's charge +2 the passivant has left the defect's own atoms, and bonds to O233 and O264.", "HSE06": -0.09, "HISS": 0.16, "TASK": -0.64, "r²SCAN": -0.45}, {"member": "F", "note": "In HSE06 these two charges are never the lowest together. In HSE06's charge +1 the passivant has left the defect's own atoms, and bonds to H183. In HSE06's charge 0 the passivant has left the defect's own atoms, and bonds to H183. In HSE06's charge −1 the passivant has left the defect's own atoms, and bonds to Si190. In HSE06's charge +1 and 0 the named bond is still whole, and another has broken. With the passivant: In HSE06's charge +1 and 0 one of the stack's own H atoms has left its bond (C169–H183), which makes another defect. Its energy and levels include that reaction.", "HSE06": 1.6, "HISS": 1.8, "TASK": 1.27, "r²SCAN": 1.18}, {"member": "H", "note": "In HSE06's charge +1 the passivant has left the defect's own atoms, and bonds to O233.", "HSE06": 1.69, "HISS": 1.83, "TASK": 0.96, "r²SCAN": 1.08}], "agreement": {"margin": 0.05, "HISS against HSE06": {"on_each_member's_sign": {"agree": 2, "disagree": 1}, "on_each_pair's_order": {"agree": 2, "disagree": 0, "too_close_to_tell": 1}, "mean_difference": 0.197, "mean_absolute_difference_as_percent_of_the_mean_size": 17.5, "mean_absolute_difference_in_changes_between_members_as_percent_of_their_mean_size": 6.2}, "TASK against HSE06": {"on_each_member's_sign": {"agree": 3, "disagree": 0}, "on_each_pair's_order": {"agree": 2, "disagree": 1}, "mean_difference": -0.537, "mean_absolute_difference_as_percent_of_the_mean_size": 47.6, "mean_absolute_difference_in_changes_between_members_as_percent_of_their_mean_size": 22.5}, "r²SCAN against HSE06": {"on_each_member's_sign": {"agree": 3, "disagree": 0}, "on_each_pair's_order": {"agree": 2, "disagree": 1}, "mean_difference": -0.463, "mean_absolute_difference_as_percent_of_the_mean_size": 41.1, "mean_absolute_difference_in_changes_between_members_as_percent_of_their_mean_size": 14.0}}}, {"quantity": "the level 0/−1 with the passivant, in eV over the valence edge of 4H-SiC", "methods_and_checks": ["Plane-wave PAW DFT, with waves that fade out about a cutoff of 510 eV and end at 561, the one k-point (¼, ¼, ¼) and 0.01 eV of Gaussian smearing. The meta-GGA r²SCAN and the screened hybrid HSE06 each relaxed all the atoms, at a fixed lattice. The learned potential PET-MAD proposed the forms. Each defect is in its lowest held charge, and a group such as OH is whole unless a note says otherwise. A layer's band edges are calculated apart, in the same functional on a k-mesh, and lined up by the potential at its inner atoms. They are the bulk material's, and lack a thin layer's confinement, though a monolayer's are those of the lone sheet. A crystal's have r²SCAN's shift from spin–orbit coupling, which nothing else has, and a glass's lie in the tails of its bands. Against 10 measured activation energies of H₂'s reaction with dangling bonds and of the H's loss, with zero-point terms, HSE06 was 0.35 eV off on average (16% of their size). That missed our marks, but beat predicting no change between like cases. The others' mean misses were: HISS 0.36 eV (17%), r²SCAN 0.39 eV (18%). At the Si and Ge of a channel, its barriers counted from H₂ in the gas were on average 0.33 eV too low (21%), and its energies to free an H atom 0.48 eV too high (18%). Some of the measured barriers count from H₂ dissolved in the oxide, which could move that first error by 0.1 eV (6%) either way. Those are all in Si, SiGe, SiC or SiO₂, and no other material's, passivant's or step's energy was checked. r²SCAN's anharmonic X–H stretches were on average 2.6% from 12 measured ones, some of them on free surfaces. That failed our check, as it did no better between like cases than predicting no change. Against 10 measured levels of dangling bonds at Si and SiC under SiO₂, HSE06 was 0.58 eV off on average (28% of the gap). That failed our check, as it did no better between like cases than predicting no change. On Si its +1/0 levels were on average 0.31 eV too low (28%), and its 0/−1 levels 0.13 eV too high (12%). On SiC those of a C adatom over a second-layer C, which may not be the measured centre, were 2.01 eV too high (62%). On the hollow site, which was tried afterwards, its +1/0 level was 0.43 eV too low (13%), and its 0/−1 level 0.92 eV too high (28%). Against 46 measured levels of main-group defects in bulk crystals, placed in the middle of such stacks' channels, HSE06 gave a value for 43, and was 0.13 eV off on average (7% of the gap). That missed our marks, but beat predicting no change between like cases. Against 24 measured levels of transition metals placed likewise, HSE06 was 0.18 eV off on average (13% of the gap). That passed our check. Against 9 measured levels in insulators, which are less surely assigned, HSE06 gave a value for 7, and was 0.54 eV off on average (8% of the insulator's calculated gap), mostly too low. That missed our marks, but beat predicting no change between like cases. Against 36 measured valence offsets at insulators, HSE06 was 0.73 eV off on average (36% of their size), mostly too low. That missed our marks, but beat predicting no change between like cases. HSE06's isotropic hyperfine couplings were a median of 22% from 9 measured ones. That missed our marks, but beat predicting no change between like cases. For SiO₂ on the polar faces of 4H-SiC (model 4), the HSE06 barrier for holes from 4H-SiC into amorphous SiO₂, at its (0001) face, is 0.30 eV (11%) under the median of 4 laboratories' measurements, which span 1.1 eV. For SiO₂ on the polar faces of 4H-SiC (model 4), the HSE06 barrier for electrons from the valence edge of 4H-SiC into amorphous SiO₂, at its (0001) face, is 1.05 eV (18%) under one laboratory's measurement."], "members": [{"member": "2 H", "note": "In HSE06 these two charges are never the lowest together. In HSE06's charge +2 the passivant has left the defect's own atoms, and bonds to O233 and O264.", "HSE06": 4.6, "HISS": 4.94, "TASK": 4.1, "r²SCAN": 3.94}, {"member": "F", "note": "In HSE06 these two charges are never the lowest together. In HSE06's charge +1 the passivant has left the defect's own atoms, and bonds to H183. In HSE06's charge 0 the passivant has left the defect's own atoms, and bonds to H183. In HSE06's charge −1 the passivant has left the defect's own atoms, and bonds to Si190. In HSE06's charge +1 and 0 the named bond is still whole, and another has broken. With the passivant: In HSE06's charge +1 and 0 one of the stack's own H atoms has left its bond (C169–H183), which makes another defect. Its energy and levels include that reaction.", "HSE06": 0.96, "HISS": 1.35, "TASK": 0.5, "r²SCAN": 0.51}, {"member": "H", "note": "In HSE06's charge +1 the passivant has left the defect's own atoms, and bonds to O233.", "HSE06": 2.27, "HISS": 2.67, "TASK": 1.98, "r²SCAN": 1.91}], "agreement": {"margin": 0.05, "HISS against HSE06": {"on_each_member's_sign": {"agree": 3, "disagree": 0}, "on_each_pair's_order": {"agree": 3, "disagree": 0}, "mean_difference": 0.377, "mean_absolute_difference_as_percent_of_the_mean_size": 14.4, "mean_absolute_difference_in_changes_between_members_as_percent_of_their_mean_size": 1.6}, "TASK against HSE06": {"on_each_member's_sign": {"agree": 3, "disagree": 0}, "on_each_pair's_order": {"agree": 3, "disagree": 0}, "mean_difference": -0.417, "mean_absolute_difference_as_percent_of_the_mean_size": 16.0, "mean_absolute_difference_in_changes_between_members_as_percent_of_their_mean_size": 5.8}, "r²SCAN against HSE06": {"on_each_member's_sign": {"agree": 3, "disagree": 0}, "on_each_pair's_order": {"agree": 3, "disagree": 0}, "mean_difference": -0.49, "mean_absolute_difference_as_percent_of_the_mean_size": 18.8, "mean_absolute_difference_in_changes_between_members_as_percent_of_their_mean_size": 8.2}}}]}